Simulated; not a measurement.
{"formula": "FeNiAs4", "space_group": "P2/m", "property": "magnetic moments under pressure", "method": {"name": "r²SCAN, from cells of slightly less and more volume with the shape and atoms relaxed, at 0 K", "program": "dft", "known_error": "In our tests of r²SCAN on three strongly magnetic metals, the net moment's fall with pressure was within 12% of the measured one in two of them, but three times too small in YFe₂, and in 29 crystals whose d ln m/d ln V was 1 or more, another meta-GGA found no magnetic order in half, and typically differed by a factor of two in the rest."}, "notes": ["The remaining notes are on the crystal's structure and ground state.", "r²SCAN can give a metal moments that are too large, or that the real one lacks, and can choose the wrong order."], "structure": {"cell": {"a": 5.076, "b": 3.156, "c": 5.892, "beta": 90.17}, "sites": [["Fe", "1a", 0, 0, 0], ["Ni", "1h", 0.5, 0.5, 0.5], ["As", "2m", 0.1842, 0, 0.3631], ["As", "2n", 0.3111, 0.5, 0.8692]], "relaxed_in": "r²SCAN", "starting_structure": "a calculated one from the Materials Project"}, "values": {"log_moment_slope_with_log_volume": 3.1, "hydrostatic_bulk_modulus_GPa": 122}, "ground_state": {"method": "r²SCAN", "program": "dft", "energy_above_hull_meV_per_atom": 0, "magnetic_order": "antiferromagnetic"}, "notes_on_the_results": {"notes": ["With 2% less and more volume (steps of 0.02 in ln V), and the shape and atoms relaxed, in the same magnetic order, the pressure changes by +2.58 and −2.32 GPa, which is a bulk modulus of 122 GPa. Each 1% of volume changes a by 0.14%, b by 0.60% and c by 0.26%, and the angles too.", "The integral of the spin density's size, which is 0.20 μB per atom, changes by −5.64% when squeezed and by +6.75% when stretched, so d ln m/d ln V is 3.10."]}, "run_times": {"this_property": ["r²SCAN relaxation in a fixed cell, 9 runs (12 atoms, 462 k-points, spin-polarised): from 45 s (2 steps) to 81 s (4 steps) on 16 vCPUs (AMD EPYC), summing to 8.9 min."]}}